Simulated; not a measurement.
{"series": "Permittivity and gap: perovskite SrTiO₃ with n times 1 Bi for Sr and 1 Sc for Ti, with its cations in a quasi-random order, stress-free", "what_changes": "the share", "about": "These values are gathered from the members' own records, and the series may have further members that aren't given here. A pair of members is compared in the methods that have both. The methods disagree on it if two put it in opposite orders, each by more than any stated margin, and it's otherwise too close to tell if one is within that margin. Signs are counted likewise. A percentage is null where the mean size is within the margin. Agreement between methods doesn't show that they're right.", "quantities": [{"quantity": "1000 over the mean static permittivity", "methods_and_checks": [{"for": ["n = 0"], "about": "DFT in VASP at 0 K, in small ordered cells, from structures that the learned potential PET-MAD proposed. Each functional has its own relaxations. A ferroelectric cell's permittivity is that of one frozen domain. So a dopant or strain that makes it more polar can lower it here, and yet raise it at room temperature, by bringing the Curie point nearer. No such permittivity has a check against measurements. Of the checks against measurements that bear on such cells, r²SCAN+rVV10 passed 2 and missed 2, as the members' records say. Undoped SrTiO₃ is slightly ferroelectric here in r²SCAN+rVV10 and PBEsol, but not in the LDA, so a change that undoes this can raise its permittivity. The real crystal isn't polar even when cold, because of its ions' quantum motion, which is left out here."}, {"for": ["n = 1 in 8 formula units, Sr₇BiTi₇ScO₂₄", "n = 2 in 8 formula units, Sr₆Bi₂Ti₆Sc₂O₂₄", "n = 4 in 8 formula units, Sr₄Bi₄Ti₄Sc₄O₂₄"], "about": "DFT in VASP at 0 K, in small ordered cells, from structures that the learned potential PET-MAD proposed. Each functional has its own relaxations. A ferroelectric cell's permittivity is that of one frozen domain. So a dopant or strain that makes it more polar can lower it here, and yet raise it at room temperature, by bringing the Curie point nearer. No such permittivity has a check against measurements. Of the checks against measurements that bear on such cells, r²SCAN+rVV10 passed 2 and missed 3, as the members' records say. It missed the check of changes with doping and alloying. A doped cell is one arrangement in one shape of cell, either of which can decide the sign of a change. Undoped SrTiO₃ is slightly ferroelectric here in r²SCAN+rVV10 and PBEsol, but not in the LDA, so a change that undoes this can raise its permittivity. The real crystal isn't polar even when cold, because of its ions' quantum motion, which is left out here."}], "members": [{"member": "n = 0", "note": "By formal charges, its ions' shifts give a polarisation in µC/cm² of 8.6 in r²SCAN+rVV10, 13.5 in PBEsol and 0 in the LDA. Its own record lists a doubt.", "r²SCAN+rVV10": 1.5, "PBEsol": 3.1, "LDA": 1.5}, {"member": "n = 1 in 8 formula units, Sr₇BiTi₇ScO₂₄", "note": "By formal charges, its ions' shifts give a polarisation in µC/cm² of 25.2 in r²SCAN+rVV10, 26.5 in PBEsol and 23.4 in the LDA. Its own record lists a doubt.", "r²SCAN+rVV10": 14.2, "PBEsol": 15.3, "LDA": 14.2}, {"member": "n = 2 in 8 formula units, Sr₆Bi₂Ti₆Sc₂O₂₄", "note": "As the cell repeats, its added Bi and Sc atoms form endless rows of sites under 4 Å apart. By formal charges, its ions' shifts give a polarisation in µC/cm² of 29 in r²SCAN+rVV10, 31.7 in PBEsol and 29 in the LDA. Its own record lists a doubt.", "r²SCAN+rVV10": 16.2, "PBEsol": 17.7, "LDA": 16.2}, {"member": "n = 4 in 8 formula units, Sr₄Bi₄Ti₄Sc₄O₂₄", "note": "As the cell repeats, its added Bi and Sc atoms form an endless network of sites under 4 Å apart. By formal charges, its ions' shifts give a polarisation in µC/cm² of 47.2 in r²SCAN+rVV10, 46.9 in PBEsol and 41.4 in the LDA. Its own record lists a doubt.", "r²SCAN+rVV10": 22.6, "PBEsol": 22.6, "LDA": 9.8}], "agreement": {"margin": 0.4, "all methods": {"on_each_member's_sign": {"agree": 4, "disagree": 0}, "on_each_pair's_order": {"agree": 4, "disagree": 2}}, "PBEsol against r²SCAN+rVV10": {"on_each_member's_sign": {"agree": 4, "disagree": 0}, "on_each_pair's_order": {"agree": 6, "disagree": 0}, "mean_difference": 1.05, "mean_absolute_difference_as_percent_of_the_mean_size": 7.7, "mean_absolute_difference_in_changes_between_members_as_percent_of_their_mean_size": 8.0}, "LDA against r²SCAN+rVV10": {"on_each_member's_sign": {"agree": 4, "disagree": 0}, "on_each_pair's_order": {"agree": 4, "disagree": 2}, "mean_difference": -3.2, "mean_absolute_difference_as_percent_of_the_mean_size": 23.5, "mean_absolute_difference_in_changes_between_members_as_percent_of_their_mean_size": 58.8}}}, {"quantity": "the permittivity between fields of ±1 MV/cm along the most polarisable axis", "methods_and_checks": [{"for": ["n = 0"], "about": "DFT in VASP at 0 K, in small ordered cells, from structures that the learned potential PET-MAD proposed. Each functional has its own relaxations. Of the checks against measurements that bear on such cells, r²SCAN+rVV10 passed none and missed 1, as the members' records say."}, {"for": ["n = 1 in 8 formula units, Sr₇BiTi₇ScO₂₄", "n = 2 in 8 formula units, Sr₆Bi₂Ti₆Sc₂O₂₄", "n = 4 in 8 formula units, Sr₄Bi₄Ti₄Sc₄O₂₄"], "about": "DFT in VASP at 0 K, in small ordered cells, from structures that the learned potential PET-MAD proposed. Each functional has its own relaxations. Of the checks against measurements that bear on such cells, r²SCAN+rVV10 passed none and missed 1, as the members' records say. A doped cell is one arrangement in one shape of cell, either of which can decide the sign of a change."}], "members": [{"member": "n = 0", "note": "The field switches it in r²SCAN+rVV10 and PBEsol. Its own record lists a doubt.", "r²SCAN+rVV10": 239.0, "PBEsol": 267.0, "LDA": 195.0}, {"member": "n = 1 in 8 formula units, Sr₇BiTi₇ScO₂₄", "note": "Its own record lists a doubt.", "r²SCAN+rVV10": 79.7, "PBEsol": 71.3, "LDA": 78.1}, {"member": "n = 2 in 8 formula units, Sr₆Bi₂Ti₆Sc₂O₂₄", "note": "As the cell repeats, its added Bi and Sc atoms form endless rows of sites under 4 Å apart. The field switches it in every functional. Its own record lists a doubt.", "r²SCAN+rVV10": 226.0, "PBEsol": 299.0, "LDA": 260.0}, {"member": "n = 4 in 8 formula units, Sr₄Bi₄Ti₄Sc₄O₂₄", "note": "As the cell repeats, its added Bi and Sc atoms form an endless network of sites under 4 Å apart. Its own record lists a doubt.", "r²SCAN+rVV10": 60.4, "PBEsol": 54.0, "LDA": 66.6}], "agreement": {"margin": 6.8, "all methods": {"on_each_member's_sign": {"agree": 4, "disagree": 0}, "on_each_pair's_order": {"agree": 5, "disagree": 1}}, "PBEsol against r²SCAN+rVV10": {"on_each_member's_sign": {"agree": 4, "disagree": 0}, "on_each_pair's_order": {"agree": 5, "disagree": 1}, "mean_difference": 21.5, "mean_absolute_difference_as_percent_of_the_mean_size": 19.1, "mean_absolute_difference_in_changes_between_members_as_percent_of_their_mean_size": 40.8}, "LDA against r²SCAN+rVV10": {"on_each_member's_sign": {"agree": 4, "disagree": 0}, "on_each_pair's_order": {"agree": 5, "disagree": 1}, "mean_difference": -1.35, "mean_absolute_difference_as_percent_of_the_mean_size": 14.2, "mean_absolute_difference_in_changes_between_members_as_percent_of_their_mean_size": 35.4}}}, {"quantity": "the gap, in eV", "methods_and_checks": [{"for": ["n = 0"], "about": "DFT in VASP at 0 K, in small ordered cells, from structures that the learned potential PET-MAD proposed. Each functional has its own relaxations, but for the hybrids and any G₀W₀, which are on the r²SCAN+rVV10 structures. Of the checks against measurements that bear on such cells, HSE06 passed 1 and missed none, as the members' records say."}, {"for": ["n = 1 in 8 formula units, Sr₇BiTi₇ScO₂₄", "n = 2 in 8 formula units, Sr₆Bi₂Ti₆Sc₂O₂₄", "n = 4 in 8 formula units, Sr₄Bi₄Ti₄Sc₄O₂₄"], "about": "DFT in VASP at 0 K, in small ordered cells, from structures that the learned potential PET-MAD proposed. Each functional has its own relaxations, but for the hybrids and any G₀W₀, which are on the r²SCAN+rVV10 structures. Of the checks against measurements that bear on such cells, HSE06 passed 1 and missed none, as the members' records say. A doped cell is one arrangement in one shape of cell, either of which can decide the sign of a change."}], "members": [{"member": "n = 0", "note": "Its own record lists a doubt.", "r²SCAN+rVV10": 2.38, "PBEsol": 2.12, "LDA": 1.98, "HSE06": 3.49, "dielectric-dependent hybrid": 3.42}, {"member": "n = 1 in 8 formula units, Sr₇BiTi₇ScO₂₄", "note": "Its own record lists a doubt.", "r²SCAN+rVV10": 2.8, "PBEsol": 2.44, "LDA": 2.34, "HSE06": 3.93, "dielectric-dependent hybrid": 3.96}, {"member": "n = 2 in 8 formula units, Sr₆Bi₂Ti₆Sc₂O₂₄", "note": "As the cell repeats, its added Bi and Sc atoms form endless rows of sites under 4 Å apart. Its own record lists a doubt.", "r²SCAN+rVV10": 2.78, "PBEsol": 2.44, "LDA": 2.3, "HSE06": 3.92, "dielectric-dependent hybrid": 3.97}, {"member": "n = 4 in 8 formula units, Sr₄Bi₄Ti₄Sc₄O₂₄", "note": "As the cell repeats, its added Bi and Sc atoms form an endless network of sites under 4 Å apart. Its own record lists a doubt.", "r²SCAN+rVV10": 3.28, "PBEsol": 2.9, "LDA": 2.74, "HSE06": 4.28, "dielectric-dependent hybrid": 4.39}], "agreement": {"margin": 0.02, "all methods": {"on_each_member's_sign": {"agree": 4, "disagree": 0}, "on_each_pair's_order": {"agree": 5, "disagree": 0, "too_close_to_tell": 1}}, "PBEsol against r²SCAN+rVV10": {"on_each_member's_sign": {"agree": 4, "disagree": 0}, "on_each_pair's_order": {"agree": 5, "disagree": 0, "too_close_to_tell": 1}, "mean_difference": -0.335, "mean_absolute_difference_as_percent_of_the_mean_size": 11.9, "mean_absolute_difference_in_changes_between_members_as_percent_of_their_mean_size": 14.0}, "LDA against r²SCAN+rVV10": {"on_each_member's_sign": {"agree": 4, "disagree": 0}, "on_each_pair's_order": {"agree": 5, "disagree": 0, "too_close_to_tell": 1}, "mean_difference": -0.47, "mean_absolute_difference_as_percent_of_the_mean_size": 16.7, "mean_absolute_difference_in_changes_between_members_as_percent_of_their_mean_size": 16.2}, "HSE06 against r²SCAN+rVV10": {"on_each_member's_sign": {"agree": 4, "disagree": 0}, "on_each_pair's_order": {"agree": 5, "disagree": 0, "too_close_to_tell": 1}, "mean_difference": 1.1, "mean_absolute_difference_as_percent_of_the_mean_size": 39.0, "mean_absolute_difference_in_changes_between_members_as_percent_of_their_mean_size": 16.2}, "dielectric-dependent hybrid against r²SCAN+rVV10": {"on_each_member's_sign": {"agree": 4, "disagree": 0}, "on_each_pair's_order": {"agree": 5, "disagree": 0, "too_close_to_tell": 1}, "mean_difference": 1.12, "mean_absolute_difference_as_percent_of_the_mean_size": 40.0, "mean_absolute_difference_in_changes_between_members_as_percent_of_their_mean_size": 18.4}}}]}